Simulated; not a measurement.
{"material": "NbNi₃ on AlGaAs₂(001)", "family": "metallic compounds on III–V and II–VI semiconductors", "design": {"semiconductor": "AlGaAs2", "face": "(001)", "contact": "NbNi3"}, "name": "NbNi₃ on AlGaAs₂(001)", "semiconductor": "AlGaAs2", "semiconductor_face": "(001)", "contact": "NbNi3", "contact_structure": "relaxed from COD 1522733", "contact_space_group": "Pmmn", "spin": "none, so any magnetic order is left out", "terminating_element": null, "segregated_element": null, "method": "Periodic cells of alternating semiconductor and contact, each with two interfaces and its own orientation of the contact, which takes the strain. The learned potential PET-MAD chose each cell's endings and arrangement. Our DFT code then relaxed all but the semiconductor's middle in r²SCAN (PAW, 480 eV). A barrier joins r²SCAN's Fermi level to the bulk's HSE06 band edges through the electrostatic potential in that middle, with spin–orbit coupling in the valence edge. It and the interface energy are means of the cell's two interfaces. The interface energy is against the bulk semiconductor and the strained contact, whose strain energy is the learned potential's, at the chemical potentials given, which are in the middle of any range that is left free, and against the pure element for any added atoms. That with no reservoir has each cell at the potentials that favour it least, of those that the two crystals allow with the difference between the two mixed elements held as given. A relaxation has settled once its forces are under 0.12 eV/Å and the next step promises under 0.03 eV, or once they are under 0.35 eV/Å and two steps have gained under 0.03 eV.", "check_against_measurements": {"summary": "This method failed its comparison with measurements on such contacts. Against 47 published barriers of cleanly laid contacts on III–V crystals, nearly all pure metals and two on an antimony-covered face, it was 0.30 eV off (root mean square), and 0.19 eV too low on average. The difference between two contacts on one crystal was 0.22 eV off, which is worse than the 0.17 eV of predicting none, though the difference between two semiconductors under one metal did beat that. These compounds, the ordered alloys and interface energies are unchecked. So these values are this method's, and aren't known to be a real contact's.", "properties": {}}, "notes": ["with one cell, the barrier is that of the arrangement found, and another search could give a different one", "arsenic's chemical potential is against its layers as r²SCAN relaxed them, which lie much further apart than in grey arsenic", "every interface is clean and at 0 K; the search lets the outer 3 to 4 Å of each crystal mix, which for a reactive metal can take up most or all of the contact, as that may be only 11 Å thick", "the search is short and can miss the lowest arrangement, and the barriers have no image lowering or band bending", "the k-mesh is shifted to leave out the zone's centre, so states at a band's very edge aren't sampled; a negative barrier means that the Fermi level lies in the band, and its size is rough", "VASP supplied the band edges' small steps from the k-mesh to the true extrema, and the spin–orbit shift", "the two mixed elements' chemical potentials differ as the energies of formation of AlAs and GaAs do, or as nearly as the contact allows", "AlGaAs₂ is an ordered crystal, which stands for the alloy with equal parts", "a parent compound's calculated gap is 0.2 to 0.4 eV too narrow, so this crystal's is probably narrower than the real alloy's"], "caution": "Some of these results are doubtful; see the notes after them.", "electron_barrier_eV": 1.07, "hole_barrier_eV": 0.67, "hse06_band_gap_eV": 1.74, "interface_energy_J_per_m2": 0.91, "interface_energy_with_no_reservoir_J_per_m2": 1.3, "values_are": "means over the cells", "cells_without_a_result": 0, "barrier_standard_error_eV": 0.14, "barrier_standard_error_is": "from the 0.14 eV by which such a contact's cells usually scatter", "chemical_potentials_against_the_elements_eV": {"Al": -0.79, "Ga": -0.45, "As": -0.45, "Nb": -0.56, "Ni": -0.19}, "cells": [{"contact_face": "(010)", "contact_strains_percent": [6.5, -0.5], "area_angstrom2": 80.6, "formula": "Al20As45Ga20Nb24Ni81", "electron_barrier_eV": 1.07, "hole_barrier_eV": 0.67, "interface_energy_J_per_m2": 0.91, "rough_electron_barriers_at_the_semiconductors_upper_and_lower_faces_from_the_field_in_its_middle_eV": [1.14, 1.0], "k_mesh": [4, 4, 1], "largest_force_eV_per_angstrom": 0.047, "relaxation_settled": true, "thickest_mixed_layer_angstrom": 1.1, "contact_atoms": 105, "contact_atoms_over_3.6_angstrom_from_the_semiconductors": 68, "structure_from_the_learned_potential": {"lattice_angstrom": [[4.015, 8.029, 0.0], [-8.029, 4.015, 0.0], [-2.067, 4.309, 39.445]], "species": ["Ni", "Ni", "Ni", "Ni", "Ni", "Ni", "Ni", "Ni", "Nb", "Ni", "Ni", "Nb", "Nb", "Nb", "Ni", "Ni", "Ni", "Ni", "Ni", "Ni", "Ni", "Ni", "Ni", "Ni", "As", "As", "As", "As", "As", "Ni", "Ni", "Al", "Al", "Al", "Al", "Al", "As", "As", "As", "As", "As", "Ga", "Ga", "Ga", "Ga", "Ga", "As", "As", "As", "As", "As", "Al", "Al", "Al", "Al", "Al", "As", "As", "As", "As", "As", "Ga", "Ga", "Ga", "Ga", "Ga", "As", "As", "As", "As", "As", "Al", "Al", "Al", "Al", "Al", "As", "As", "As", "As", "As", "Ga", "Ga", "Ga", "Ga", "Ga", "As", "As", "As", "As", "As", "Al", "Al", "Al", "Al", "Al", "As", "As", "As", "As", "As", "Ga", "Ga", "Ga", "Ga", "Ga", "As", "Ni", "As", "As", "Ni", "Ni", "Ni", "Ni", "Ni", "As", "As", "Ni", "Ni", "Ni", "Ni", "Nb", "Nb", "Ni", "Nb", "Nb", "Ni", "Ni", "Ni", "Ni", "Ni", "Ni", "Ni", "Ni", "Ni", "Ni", "Ni", "Ni", "Nb", "Nb", "Nb", "Nb", "Ni", "Ni", "Ni", "Ni", "Ni", "Ni", "Ni", "Ni", "Ni", "Ni", "Ni", "Ni", "Nb", "Nb", "Nb", "Nb", "Ni", "Ni", "Ni", "Ni", "Ni", "Ni", "Ni", "Ni", "Ni", "Ni", "Ni", "Ni", "Nb", "Nb", "Nb", "Nb", "Ni", "Ni", "Ni", "Ni", "Ni", "Ni", "Ni", "Ni", "Ni", "Ni", "Ni", "Ni", "Nb", "Nb", "Nb", "Nb"], "cartesian_positions_angstrom": [[-3.837, 7.616, -14.943], [-0.069, 8.287, -14.919], [-4.072, 10.28, -14.93], [-5.808, 3.58, -14.886], [-2.03, 4.244, -14.845], [0.2, 5.654, -14.866], [-6.038, 6.249, -14.853], [-1.762, 1.635, -14.834], [1.98, 7.284, -13.726], [2.284, 4.741, -13.701], [-7.737, 4.573, -13.674], [-4.038, 5.172, -13.65], [0.042, 3.211, -13.616], [-2.127, 9.2, -13.638], [-1.851, 6.474, -13.495], [-3.784, 2.424, -13.504], [-4.0, 7.652, -12.539], [-0.171, 8.034, -12.51], [-5.922, 3.414, -12.427], [0.248, 5.47, -12.41], [-4.105, 10.283, -12.379], [-1.936, 4.128, -12.339], [-1.644, 1.56, -12.347], [-5.988, 6.043, -12.243], [-3.944, 3.572, -11.384], [2.046, 4.269, -11.39], [-7.644, 4.58, -11.358], [-2.124, 7.744, -11.23], [1.592, 7.703, -11.138], [-0.05, 3.108, -11.005], [-3.584, 5.794, -10.964], [-1.229, 5.41, -10.462], [-2.018, 10.066, -10.322], [-2.103, 2.145, -10.051], [-5.983, 6.12, -9.826], [2.088, 5.946, -9.547], [-0.085, 9.996, -8.608], [-3.887, 5.972, -8.594], [-0.064, 2.17, -8.51], [-3.796, 10.067, -8.534], [-0.03, 5.958, -8.388], [-4.058, 3.979, -7.169], [-3.944, 8.005, -7.155], [0.013, 0.037, -7.136], [-0.029, 8.066, -7.11], [-0.017, 4.024, -6.939], [-6.025, 4.03, -5.686], [2.071, 4.01, -5.672], [2.009, 8.035, -5.708], [-2.08, 4.005, -5.65], [-1.999, 8.024, -5.658], [-2.007, 10.037, -4.256], [-6.022, 6.022, -4.256], [2.007, 6.022, -4.256], [-2.007, 2.007, -4.256], [-2.007, 6.022, -4.256], [0.0, 10.037, -2.844], [-4.015, 6.022, -2.844], [-4.015, 10.037, -2.844], [0.0, 2.007, -2.844], [0.0, 6.022, -2.844], [-4.015, 4.015, -1.422], [-4.015, 8.029, -1.422], [0.0, 0.0, -1.422], [0.0, 4.015, -1.422], [0.0, 8.029, -1.422], [-6.022, 4.015, 0.0], [2.007, 4.015, 0.0], [2.007, 8.029, 0.0], [-2.007, 4.015, 0.0], [-2.007, 8.029, 0.0], [-2.007, 10.037, 1.411], [-6.022, 6.022, 1.411], [2.007, 6.022, 1.411], [-2.007, 2.007, 1.411], [-2.007, 6.022, 1.411], [0.0, 10.037, 2.822], [-4.015, 6.022, 2.822], [-4.015, 10.037, 2.822], [0.0, 2.007, 2.822], [0.0, 6.022, 2.822], [-4.015, 4.015, 4.245], [-4.015, 8.029, 4.245], [0.0, 0.0, 4.245], [0.0, 4.015, 4.245], [0.0, 8.029, 4.245], [-6.019, 3.977, 5.669], [2.01, 4.02, 5.671], [1.996, 8.053, 5.675], [-2.005, 3.98, 5.676], [-2.002, 8.053, 5.678], [-1.969, 6.015, 7.027], [-6.098, 6.0, 7.039], [2.105, 6.044, 7.068], [-1.953, 10.032, 7.153], [-2.102, 2.001, 7.149], [-4.041, 5.918, 8.333], [0.076, 6.097, 8.407], [-0.077, 1.924, 8.488], [-3.945, 10.186, 8.553], [-4.043, 2.072, 8.729], [-3.979, 7.987, 9.634], [-0.142, 4.04, 9.737], [0.32, 8.01, 10.075], [-4.359, 4.203, 10.199], [0.084, 0.152, 10.319], [-6.036, 6.791, 11.005], [-2.101, 4.535, 11.074], [-2.145, 6.864, 11.077], [2.192, 5.959, 11.22], [2.079, 8.158, 11.853], [-6.122, 4.506, 11.879], [-4.296, 8.397, 12.08], [-0.059, 6.641, 12.139], [0.11, 3.896, 12.149], [-2.003, 2.476, 12.118], [-1.833, 10.149, 12.115], [-3.979, 5.857, 12.196], [-4.064, 3.58, 13.192], [-0.135, 1.46, 13.2], [-2.197, 7.631, 13.292], [-4.012, 10.911, 13.266], [0.106, 8.873, 13.342], [1.723, 5.428, 13.407], [-1.844, 5.055, 13.454], [-5.946, 6.88, 13.543], [-6.166, 4.47, 14.466], [-2.106, 2.548, 14.529], [-4.163, 8.551, 14.585], [2.139, 7.929, 14.546], [-1.89, 9.913, 14.549], [-0.12, 6.589, 14.632], [0.116, 3.919, 14.668], [-3.88, 5.887, 14.671], [0.203, 8.916, 15.796], [-3.811, 10.897, 15.775], [-1.809, 4.879, 15.888], [-5.809, 6.888, 15.941], [-0.089, 1.487, 15.771], [-4.112, 3.514, 15.767], [1.912, 5.544, 15.878], [-2.121, 7.554, 15.854], [2.157, 7.935, 17.04], [-1.861, 9.936, 17.042], [0.135, 3.894, 17.111], [-3.865, 5.905, 17.116], [-2.126, 2.538, 17.044], [-6.145, 4.523, 17.039], [-0.132, 6.568, 17.116], [-4.136, 8.567, 17.109], [-0.189, 1.559, 18.3], [-4.201, 3.57, 18.299], [1.816, 5.586, 18.347], [-2.192, 7.599, 18.343], [0.12, 8.949, 18.321], [-3.896, 10.948, 18.315], [-1.886, 4.925, 18.361], [-5.906, 6.926, 18.377], [-2.131, 2.536, 19.541], [-6.148, 4.538, 19.542], [-0.122, 6.562, 19.583], [-4.133, 8.567, 19.586], [2.161, 7.922, 19.56], [-1.859, 9.932, 19.568], [0.155, 3.902, 19.608], [-3.859, 5.916, 19.609], [0.223, 8.896, 20.801], [-3.8, 10.898, 20.819], [-1.781, 4.879, 20.83], [-5.801, 6.881, 20.851], [-0.093, 1.513, 20.801], [-4.11, 3.53, 20.795], [1.92, 5.53, 20.831], [-2.097, 7.548, 20.838], [2.172, 7.914, 22.034], [-1.865, 9.942, 22.057], [0.165, 3.891, 22.072], [-3.86, 5.924, 22.082], [-2.121, 2.542, 22.051], [-6.154, 4.549, 22.059], [-0.108, 6.556, 22.094], [-4.13, 8.562, 22.102], [-0.185, 1.56, 23.314], [-4.206, 3.595, 23.267], [1.833, 5.56, 23.324], [-2.177, 7.594, 23.334], [0.11, 8.95, 23.286], [-3.899, 10.942, 23.368], [-1.872, 4.934, 23.298], [-5.886, 6.923, 23.373]]}, "structure_relaxed_in_r2scan": {"lattice_angstrom": [[4.015, 8.029, 0.0], [-8.029, 4.015, 0.0], [-2.069, 4.292, 39.431]], "species": ["Ni", "Ni", "Ni", "Ni", "Ni", "Ni", "Ni", "Ni", "Nb", "Ni", "Ni", "Nb", "Nb", "Nb", "Ni", "Ni", "Ni", "Ni", "Ni", "Ni", "Ni", "Ni", "Ni", "Ni", "As", "As", "As", "As", "As", "Ni", "Ni", "Al", "Al", "Al", "Al", "Al", "As", "As", "As", "As", "As", "Ga", "Ga", "Ga", "Ga", "Ga", "As", "As", "As", "As", "As", "Al", "Al", "Al", "Al", "Al", "As", "As", "As", "As", "As", "Ga", "Ga", "Ga", "Ga", "Ga", "As", "As", "As", "As", "As", "Al", "Al", "Al", "Al", "Al", "As", "As", "As", "As", "As", "Ga", "Ga", "Ga", "Ga", "Ga", "As", "As", "As", "As", "As", "Al", "Al", "Al", "Al", "Al", "As", "As", "As", "As", "As", "Ga", "Ga", "Ga", "Ga", "Ga", "As", "Ni", "As", "As", "Ni", "Ni", "Ni", "Ni", "Ni", "As", "As", "Ni", "Ni", "Ni", "Ni", "Nb", "Nb", "Ni", "Nb", "Nb", "Ni", "Ni", "Ni", "Ni", "Ni", "Ni", "Ni", "Ni", "Ni", "Ni", "Ni", "Ni", "Nb", "Nb", "Nb", "Nb", "Ni", "Ni", "Ni", "Ni", "Ni", "Ni", "Ni", "Ni", "Ni", "Ni", "Ni", "Ni", "Nb", "Nb", "Nb", "Nb", "Ni", "Ni", "Ni", "Ni", "Ni", "Ni", "Ni", "Ni", "Ni", "Ni", "Ni", "Ni", "Nb", "Nb", "Nb", "Nb", "Ni", "Ni", "Ni", "Ni", "Ni", "Ni", "Ni", "Ni", "Ni", "Ni", "Ni", "Ni", "Nb", "Nb", "Nb", "Nb"], "cartesian_positions_angstrom": [[-3.834, 7.634, -14.944], [-0.061, 8.311, -14.924], [-4.067, 10.287, -14.933], [-5.795, 3.601, -14.877], [-2.028, 4.276, -14.853], [0.191, 5.655, -14.876], [-6.049, 6.26, -14.862], [-1.76, 1.655, -14.836], [1.973, 7.284, -13.742], [2.294, 4.749, -13.718], [-7.719, 4.583, -13.67], [-4.043, 5.183, -13.643], [0.038, 3.221, -13.611], [-2.108, 9.216, -13.642], [-1.829, 6.475, -13.482], [-3.774, 2.425, -13.507], [-4.021, 7.652, -12.538], [-0.151, 8.046, -12.5], [-5.908, 3.429, -12.416], [0.269, 5.481, -12.4], [-4.109, 10.332, -12.379], [-1.922, 4.152, -12.347], [-1.636, 1.566, -12.345], [-6.006, 6.053, -12.253], [-3.913, 3.58, -11.397], [2.036, 4.258, -11.412], [-7.646, 4.556, -11.338], [-2.135, 7.751, -11.265], [1.641, 7.662, -11.158], [-0.071, 3.132, -11.004], [-3.582, 5.794, -10.947], [-1.222, 5.45, -10.478], [-2.017, 10.063, -10.332], [-2.113, 2.128, -10.064], [-6.014, 6.12, -9.826], [2.094, 5.92, -9.548], [-0.088, 10.002, -8.608], [-3.92, 5.976, -8.591], [-0.082, 2.138, -8.504], [-3.792, 10.053, -8.521], [-0.025, 5.961, -8.384], [-4.062, 3.988, -7.162], [-3.947, 7.997, -7.145], [0.013, 0.022, -7.119], [-0.028, 8.065, -7.097], [-0.021, 4.013, -6.948], [-6.026, 4.027, -5.677], [2.063, 4.011, -5.672], [2.007, 8.033, -5.7], [-2.08, 4.006, -5.651], [-2.002, 8.022, -5.652], [-2.007, 10.037, -4.256], [-6.022, 6.022, -4.256], [2.007, 6.022, -4.256], [-2.007, 2.007, -4.256], [-2.007, 6.022, -4.256], [0.0, 10.037, -2.844], [-4.015, 6.022, -2.844], [-4.015, 10.037, -2.844], [0.0, 2.007, -2.844], [0.0, 6.022, -2.844], [-4.015, 4.015, -1.422], [-4.015, 8.029, -1.422], [0.0, 0.0, -1.422], [0.0, 4.015, -1.422], [0.0, 8.029, -1.422], [-6.022, 4.015, 0.0], [2.007, 4.015, 0.0], [2.007, 8.029, 0.0], [-2.007, 4.015, 0.0], [-2.007, 8.029, 0.0], [-2.007, 10.037, 1.411], [-6.022, 6.022, 1.411], [2.007, 6.022, 1.411], [-2.007, 2.007, 1.411], [-2.007, 6.022, 1.411], [0.0, 10.037, 2.822], [-4.015, 6.022, 2.822], [-4.015, 10.037, 2.822], [0.0, 2.007, 2.822], [0.0, 6.022, 2.822], [-4.015, 4.015, 4.245], [-4.015, 8.029, 4.245], [0.0, 0.0, 4.245], [0.0, 4.015, 4.245], [0.0, 8.029, 4.245], [-6.019, 3.984, 5.662], [2.009, 4.02, 5.662], [1.995, 8.06, 5.664], [-2.006, 3.981, 5.667], [-2.0, 8.052, 5.676], [-1.962, 6.01, 7.028], [-6.101, 6.003, 7.041], [2.098, 6.047, 7.052], [-1.951, 10.039, 7.147], [-2.11, 2.006, 7.149], [-4.034, 5.924, 8.339], [0.084, 6.098, 8.417], [-0.089, 1.927, 8.491], [-3.949, 10.184, 8.542], [-4.048, 2.079, 8.737], [-3.984, 7.997, 9.646], [-0.05, 4.043, 9.768], [0.279, 8.023, 10.086], [-4.394, 4.219, 10.212], [0.085, 0.124, 10.294], [-6.036, 6.777, 11.016], [-2.113, 4.492, 11.029], [-2.151, 6.838, 11.104], [2.198, 5.984, 11.224], [2.087, 8.172, 11.88], [-6.146, 4.503, 11.872], [-4.295, 8.398, 12.067], [-0.045, 6.651, 12.12], [0.074, 3.863, 12.167], [-2.023, 2.481, 12.175], [-1.843, 10.141, 12.141], [-3.983, 5.828, 12.196], [-4.075, 3.564, 13.215], [-0.147, 1.478, 13.22], [-2.201, 7.644, 13.308], [-4.031, 10.91, 13.288], [0.104, 8.868, 13.351], [1.707, 5.437, 13.397], [-1.856, 5.058, 13.439], [-5.947, 6.876, 13.556], [-6.166, 4.457, 14.465], [-2.094, 2.548, 14.549], [-4.158, 8.554, 14.578], [2.138, 7.924, 14.571], [-1.88, 9.922, 14.553], [-0.122, 6.583, 14.626], [0.125, 3.929, 14.676], [-3.876, 5.892, 14.672], [0.207, 8.903, 15.804], [-3.803, 10.885, 15.778], [-1.802, 4.877, 15.883], [-5.8, 6.892, 15.947], [-0.064, 1.484, 15.764], [-4.098, 3.527, 15.772], [1.924, 5.531, 15.878], [-2.11, 7.535, 15.86], [2.162, 7.936, 17.036], [-1.855, 9.932, 17.024], [0.138, 3.895, 17.107], [-3.863, 5.904, 17.108], [-2.126, 2.537, 17.045], [-6.149, 4.519, 17.037], [-0.125, 6.563, 17.116], [-4.133, 8.567, 17.11], [-0.196, 1.567, 18.295], [-4.213, 3.58, 18.292], [1.809, 5.584, 18.346], [-2.195, 7.604, 18.341], [0.116, 8.951, 18.314], [-3.901, 10.954, 18.311], [-1.892, 4.935, 18.359], [-5.915, 6.936, 18.376], [-2.129, 2.536, 19.53], [-6.147, 4.536, 19.527], [-0.117, 6.561, 19.578], [-4.132, 8.564, 19.577], [2.164, 7.915, 19.559], [-1.854, 9.934, 19.562], [0.155, 3.9, 19.608], [-3.858, 5.918, 19.61], [0.237, 8.899, 20.789], [-3.792, 10.893, 20.81], [-1.772, 4.869, 20.825], [-5.791, 6.878, 20.849], [-0.084, 1.508, 20.785], [-4.096, 3.526, 20.781], [1.932, 5.528, 20.826], [-2.084, 7.542, 20.829], [2.177, 7.912, 22.028], [-1.87, 9.94, 22.039], [0.169, 3.892, 22.065], [-3.858, 5.925, 22.074], [-2.118, 2.536, 22.048], [-6.157, 4.553, 22.052], [-0.111, 6.553, 22.095], [-4.13, 8.562, 22.1], [-0.189, 1.571, 23.303], [-4.216, 3.588, 23.239], [1.83, 5.568, 23.319], [-2.186, 7.597, 23.318], [0.098, 8.954, 23.276], [-3.903, 10.952, 23.357], [-1.883, 4.938, 23.302], [-5.888, 6.926, 23.366]]}}], "notes_on_the_results": {"notes": ["in cell 1 the two interfaces together are rich in the semiconductor's anions, as the search could choose among a face's endings and add atoms; a real contact with fewer to draw on could have another barrier", "the search could add or remove atoms at the chemical potentials given, as if from a reservoir, and the interface energy includes what that gained; had the two crystals been their only source, with pure elements left over or the alloy's proportions shifted, the same cells would give 1.30 J/m², or less if those elements reacted in turn", "along (001) this ordered alloy is a stack of pure planes, and the search tried only three of each face's four endings, so which parent compound's layer meets the contact, and a surplus of up to a plane, may come from that limit or from only a slight preference"]}, "run_times": ["structure search with the learned potential PET-MAD (190 atoms): 838 s on 16 vCPUs (AMD EPYC).", "r²SCAN relaxation in our DFT code (190 atoms): 291 s on 16 vCPUs (AMD EPYC).", "r²SCAN single point in our DFT code (190 atoms): 1,089 s on 60 vCPUs (AMD EPYC)."]}